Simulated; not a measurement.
{"film": "Rh", "face": "Rh(111)", "precursor": "Rh(cod)Cp", "co_reactants": ["O2", "CH3OH"], "abbreviations": {"cod": "1,5-cyclooctadiene, C8H12", "CpH": "cyclopentadiene, C5H6", "Cp": "cyclopentadienyl, C5H5"}, "about": "A calculated cycle of thermal atomic layer deposition (ALD), in growth on one face of the film itself, so it says nothing of nucleation on another material. Its values are calculated, and use a measurement only where they say so. The precursor and the process may never have been tried, and volatility wasn't calculated. * marks an adsorbed species, (g) a gas and (s) a solid. Formulas show which atoms are joined, and no multiple bonds.", "caveat": "In rev-vdW-DF2's tests of this slab with Cl, CO and an adatom, a finer k-mesh than the energies' moved an energy of adsorption by up to 0.01 eV (0.6%), a wider cell (where the site was the same) by 0.04 eV (2.1%), and more held layers by 0.06 eV (3.0%), where the percentages are of those energies' mean size. The clean slab has no moment in rev-vdW-DF2, but r²SCAN+rVV10 has a magnetic state that is 3 meV an atom lower, which isn't used.", "series": ["Thermal ALD on Rh(111) with O2 and then CH3OH, in which the metal's precursor changes", "Thermal ALD on Rh(111) from Rh(cod)Cp, in which the co-reactant changes", "Thermal ALD from Rh(cod)Cp and O2 and then CH3OH, in which the film or its face changes"], "conditions": "Rh(cod)Cp at 10 Pa for 2 s, then O2 at 100 Pa for 10 s, then CH3OH at 100 Pa for 10 s, each followed by 5 s in vacuum.", "method": {"slab": "The slab was cut from the crystal at rev-vdW-DF2's lattice (a = 3.811 Å), and is 6.6 Å thick, with its lowest 50% of atoms held.", "dft": "Plane-wave PAW DFT in our DFT code. Each adsorbed fragment and each step was calculated alone on a slab about 11 to 14 Å wide. Learned potentials proposed poses and paths, and rev-vdW-DF2 gave the structures and the adsorbates' harmonic vibrations. r²SCAN+rVV10, optB88-vdW and RPBE are single points on those. optB88-vdW is close kin to rev-vdW-DF2, so their agreement shows little. RPBE has no dispersion, and can leave a molecule unbound on those structures, which acts as a false barrier to its landing, so its kinetics means little for bulky precursors. r²SCAN+rVV10 would make this slab a magnet, so for states with a moment it ran without spin, and rev-vdW-DF2's change with spin was added. ", "network": "The steps were listed by rule: the loss of each ligand, the scissions of small fragments, chosen transfers of H and of ligands, and the ways to volatile products. A step outside that list may be faster. A metal complex or silane that any of our cycles doses is taken only in the pose in which it lands, even where a step makes it on the face. Some have a form that is lower by 0.2 to about 2 eV, so such a step can be far too slow. A larger ligand breaks down only by the one or two routes that a rough search with the learned potential PET-MAD found easiest, and takes H in one order. That choice matters: for one Ru precursor, adding other cycles' carbon fragments cut the growth 7 to 600 times, and the precursor's own deposition thousands of times.", "rates": "Harmonic transition-state theory, on the adsorbates' own modes less a saddle's lowest, with those under 50 cm⁻¹ raised to that, and ideal gases with their full entropy. There's no tunnelling, and equivalent paths count once. Diffusion and a molecule's landing in its adsorbed state are assumed to have no barrier. An atom joins or leaves a solid, with no barrier, as a bare adatom. On a flat face a lone one usually lies well above the solid, so the last ligand may leave more easily at a real step or island. A metal atom can also do so with one of the face's O, as at a kink, and in a further run with one halogen. Either can give etching, which may or may not be real. Where DFT's layers of a compound film's own elements, or of Al or Zn, gather into islands, atoms also pass straight between those and the solids, which can speed etching as well as growth, though a step's values are a lone adatom's. Other atoms first have to leave theirs.", "simulation": "Our own mean-field rate equations, with 15 sites a nm² and nothing fitted to measurements, ran from the clean face for up to 100 cycles. Residues can go on building up for thousands, so even a growth that isn't marked as still changing may later fall, or stop. By-products never return, one with a metal, Si or B but no C or H leaves no faster than its vapour pressure in that functional allows (where it isn't also a reactant, and the calculated solids and 100 Pa of O2 can make it up; RPBE's is often many powers of ten above the others', and can give false etching), and the face keeps its structure. In a cycle, residues stay on top and block the face, and a solid that their chemical potentials favour is only noted. The precursor was also run by itself, on the steps that all its cycles on this face share, and once more with its metal's carbides, nitrides, oxides and phosphides free to grow and one atomic layer of the film within reach. Any carbon of its own can also become graphite, with no barrier, in a third such run, and in no other. In those three its own O, and its N except on a nitride, are crowded as its other fragments are. No other solid has a surface of its own, so the model can miss the growth of an oxide that ends a real window. The cycles ended sooner only where they repeated exactly, or were very slow to integrate. Any others are marked as still changing if their deposit varied by over 5% plus 0.005 atoms a nm² in the last 30, unless they swing. A swing's mean can depend on the time steps. Bare foreign adatoms that are under 1e-20 a site name no solid, unless the face also holds islands of them, or bare carbon chains.", "crowding": "A fragment's binding weakens as in DFT's layers of it, or of one with the same two or more atoms other than H, and steeply beyond the densest, which a small cell can make too sharp for a large ligand. Any other, and NH3, is raised by the layer's spreading pressure times its van der Waals footprint, and if it's volatile by at most its binding. Any attraction in DFT's layers is left out, unless single atoms gather into islands. A gas with a calculated vapour pressure counts as volatile above 1e-4 Pa, a sharp switch that can itself start or stop the growth. Only this cycle's own layers lend their curves, so another cycle on this face may crowd the same fragment differently. A molecule that may lie on top of the layer takes almost no room, so one that evaporates slowly can pile up past a layer. A metal complex's saddle is raised as its reactants are, and any other by the mean of its two sides. There are no hydrogen bonds between unlike species, so NH3 and H2O are hindered too much. In 5678 of our rev-vdW-DF2 calculations of a fragment or a saddle in a layer of another, made after this rule was chosen, the mean rise was 0.52 eV, and 0.80 eV by this rule, whose mean error was 0.50 eV (77% of the rises' mean size). 40% of those layers were of O, CO, Cl or F, and 75% on pure metals. A full layer can jam, since a step's products need their whole size in it, which can give a false lack of growth. Growth can be very sensitive to those sizes: making one residue 7% smaller cut one cycle's a hundredfold, and giving fragments that differ only in H their own sizes, in place of one, moved some onsets by over 200 K, in several functionals alike. The model also assumes that H crowds only H, that bare metal atoms crowd only each other, that a co-reactant's own O, N, halogen, Si, B, Al or Zn species crowd only each other (but for O beside a halide or oxide precursor), and that all the rest crowd each other. In DFT's layers those groups do crowd each other. The assumption stands in for a real layer's defects and for reactions on top of it, so the groups' amounts can add up to more than a real face holds. One further run has a single group. Where a layer was calculated in two cells, and its lone fragment binds more strongly in the wider one than in the narrower, that gain counts as part of the crowding here, also for the fragments that take its curve, and so isn't in the printed steps."}, "checks_against_measurements": ["This model missed our pass mark against published processes (70% of each outcome right, and temperatures within 50 K, better than guessing their median and 75% in order). So did an earlier version, whose cases guided its changes. It ran at its own doses, on flat faces, and is fitted to no case, but wasn't built blind to any. Growth counted, self-limited or not, at any temperature that the paper tried, unless one foreign solid stayed favoured. The figures are rev-vdW-DF2's. Its new cases are too few for a pass. Of 6 processes that grew the metal, it grew it in 3, but all of those are just old cases with one more dose. In 6 that grew an oxide or a nitride, it grew no metal, but nothing else either. For 7 precursors, its temperatures of decomposition were a mean 219 K from the published ones (42% of the absolute temperature; +162 K with its sign), or 120 K (23%; +40 K) if their carbon can become graphite, against 85 K for guessing their median. Many of the published ones are only upper bounds, and one is disputed. On the old cases, which are no test of the changes, it grew the metal in 19 of the 24 that did (RPBE in 4, and rev-vdW-DF2 in 2 if every adsorbate crowds every other), and wrongly in 3 of the 11 that didn't. It was off by 78 K (16%; +58 K) in 18 lowest reported temperatures of growth, against 47 K for guessing, and by 267 K (50%; +255 K) in 8 of decomposition, or 126 K (24%; +37 K) with graphite, against 86 K. Temperatures outside 50 to 650 °C count as those ends, and without graphite 9 of the 15 precursors didn't decompose below 650 °C. Most of the processes that grew the metal burn the ligands of Ru, Rh or Ir, and none confirms the model's growth from a chloride, or of a silicide or an aluminide.", "Against the tabulated enthalpies of 26 whole reactions of 12 precursors (halides, carbonyls and RuO₄), for each molecule of precursor, the mean absolute error was 1.57 eV (47% of the mean size) in rev-vdW-DF2, 1.59 (47%) in r²SCAN+rVV10, 1.94 (57%) in optB88-vdW and 1.76 (52%) in RPBE. Every one was too far uphill in every method, so the methods' spread doesn't show this error. VASP repeated three of them in all but RPBE, and was a further 0.05 to 0.36 eV uphill (2% to 13% of the error). In rev-vdW-DF2, 93 differences between them of over 0.3 eV (5.1 on average) were 15% off, and 95% had the right sign. So rev-vdW-DF2 missed our pass mark (0.5 eV and 15%). For 3 that burn two precursors' ligands, the mean absolute error was 5.53 eV (8.9% of the mean size) in rev-vdW-DF2, 4.46 (7.1%) in r²SCAN+rVV10, 5.67 (9.1%) in optB88-vdW and 4.88 (7.8%) in RPBE. So rev-vdW-DF2 missed our pass mark (the same).", "Against 15 barriers of small molecules on Ru, Rh, Ir and NiAl, derived from measurements (three are those of functionals that match molecular beams, one of them RPBE), the mean absolute error was 0.41 eV (46% of the mean size) in rev-vdW-DF2, 0.50 (55%) in r²SCAN+rVV10, 0.35 (39%) in optB88-vdW and 0.16 (18%) in RPBE. On average rev-vdW-DF2 put the 7 from the gas 0.56 eV (77%) too low, the 5 splittings on the surface 0.29 eV (31%) too low and the 3 recombinations 0.28 eV (22%) too high. In rev-vdW-DF2, 29 differences between them of over 0.2 eV (0.87 on average) were 58% off, and 86% had the right sign. So rev-vdW-DF2 missed our pass mark (0.2 eV and 25%, with differences under 50% off and 85% right in sign). RPBE met it. Trends between faces are barely tested. No measured case had a halogen, a precursor or a large ligand, or was on Mo or a silicide.", "Against 9 binding energies of H, O and small molecules on Ru, Rh and Ir, derived from measurements, the mean absolute error was 0.33 eV (29% of the mean size) in rev-vdW-DF2, 0.49 (43%) in r²SCAN+rVV10, 0.33 (29%) in optB88-vdW and 0.29 (25%) in RPBE. In rev-vdW-DF2, all of them were too strong. RPBE's error is mostly that of NH₃ and two alkanes, which it binds too weakly or not at all. In rev-vdW-DF2, 7 differences between them of over 0.2 eV (0.61 on average) were 25% off, and 100% had the right sign. So rev-vdW-DF2 missed our pass mark (0.2 eV and 25%, with differences under 50% off and 85% right in sign). Trends between faces are barely tested. No measured case had a halogen, a precursor or a large ligand, or was on Mo or a compound."], "this_network": {"fragments": 103, "steps": {"with a saddle": 180, "with an estimated top": 8, "left out for want of a value": 1}, "layers": 13, "left_out": ["CH2* + O* → CH* + OH*"]}, "how_steps_are_given": "Each functional's list is the reaction energy and the barrier (electronic, in eV), and log10 of the rate constant per second at 200, 300 and 400 °C. All are for the bare face, and count from reactants that lie apart, so crowding changes them. A rate is the constant times each reactant's coverage, and a landing's is for one site at its dose's pressure. The bonds and the prefactor are rev-vdW-DF2's, and the prefactor goes with the electronic barrier at 300 °C. The lists of fastest steps rank only scissions, chosen transfers and desorption, and not additions or most other reverse steps, which may be faster.", "cycle": {"simulation": "rev-vdW-DF2's at 300 °C", "outcome": "self-limited growth", "its last cycle's balance for each Rh atom, to two figures, without traces but with side reactions, which an endless supply of gas can make huge": "Rh(cod)Cp(g) + 66 CH3OH(g) + 20 O2(g) → Rh(s) + 19 CO2(g) + 59 CO(g) + 130 H2(g) + 7.3 H2O(g)", "route": "One closed route along that cycle's net flows, for one unit of Rh. Others run beside it, so its net reaction needn't be the balance. On balance this route takes up no CH3OH.", "net": {"reaction": "Rh(cod)Cp(g) + 13 O2(g) → Rh(s) + 13 CO2(g) + 17/2 H2(g)", "electronic energy, and free energy at 200, 300 and 400 °C with each gas at 1 bar, in eV": {"rev-vdW-DF2": [-51.21, -56.59, -57.46, -58.37], "r²SCAN+rVV10": [-49.98, -55.36, -56.24, -57.14], "optB88-vdW": [-51.6, -56.98, -57.86, -58.76], "RPBE": [-50.97, -56.36, -57.23, -58.14]}, "agreement": "The functionals agree on the sign at 300 °C, where they differ by up to 1.62 eV, or 3% of its mean size.", "by_other_methods": {"about": "Enthalpy at 298 K, partly from measurement. The gases and the solid's free atoms are in each method, in Gaussians, with rev-vdW-DF2's vibrations. The atoms condense by their elements' measured enthalpies of sublimation (CRC Handbook, 2000), and a compound forms from its elements in rev-vdW-DF2. It has no spin–orbit coupling, whose lowering of a heavy atom would put deposition further downhill. No rate or simulation uses it. Against the tabulated enthalpies of 12 reductions of gaseous halides and oxides by H₂, the mean absolute error was 0.46 eV (20% of the mean size) in ωB97M-V, 0.55 (23%) in ωB97M(2) and 0.35 (15%) in CCSD(T). So ωB97M-V missed our pass mark (0.5 eV and 15%). On the 26 reactions by which the slabs' methods were checked, the mean absolute error was 0.72 eV (21% of the mean size) in ωB97M-V, 0.85 (25%) in ωB97M(2) and 0.32 (9.4%) in CCSD(T). On the 3 that burn ligands, the mean absolute error was 1.68 eV (2.7% of the mean size) in ωB97M-V, 1.68 (2.7%) in ωB97M(2) and 0.32 (2.1%) in CCSD(T) (on the 1 that gave a value). No scored case had Rh or Ir.", "enthalpy_at_25_°C_eV": {"CCSD(T)": -54.65, "ωB97M-V": -54.08, "ωB97M(2)": -53.91}}}, "doses": [{"dose": "Rh(cod)Cp", "sum": "Rh(cod)Cp(g) → Rh(s) + CCHCHCHC* + 2 CCHCHC* + 5 H2(g)", "steps": [{"step": "Rh(cod)Cp(g) → Rh(cod)(Cp)*", "rev-vdW-DF2": [-1.54, 0.0, 3.7, 3.6, 3.6], "r²SCAN+rVV10": [-1.93, 0.0, 3.7, 3.6, 3.6], "optB88-vdW": [-1.51, 0.0, 3.7, 3.6, 3.6], "RPBE": [0.18, 0.18, -3.3, -2.9, -2.5]}, {"step": "Rh(cod)(Cp)* → Rh(cyclo[CCHCHCHCH])(cod)* + H*", "rev-vdW-DF2": [-1.94, 0.51, 8.7, 9.4, 10.0], "r²SCAN+rVV10": [-2.09, 0.53, 8.5, 9.3, 9.8], "optB88-vdW": [-1.91, 0.46, 9.2, 9.8, 10.3], "RPBE": [-1.05, 0.65, 7.2, 8.2, 8.9], "bonds_at_the_saddle": "C–H 1.43 Å", "log10_prefactor": 13.9}, {"step": "Rh(cyclo[CCHCHCHCH])(cod)* → Rh(cod)* + cyclo[CCHCHCHCH]*", "rev-vdW-DF2": [0.57, 0.72, 5.7, 7.0, 7.9], "r²SCAN+rVV10": [0.56, 0.74, 5.5, 6.8, 7.8], "optB88-vdW": [0.55, 0.67, 6.2, 7.4, 8.3], "RPBE": [0.36, 0.54, 7.6, 8.6, 9.2], "bonds_at_the_saddle": "Rh–C 3.29 Å", "log10_prefactor": 13.3}, {"step": "Rh(cod)* → Rh(cyclo[CH2CH2CHCHCH2CHCHCH])* + H*", "rev-vdW-DF2": [0.12, 0.98, 3.3, 4.9, 6.0], "r²SCAN+rVV10": [0.09, 0.9, 4.1, 5.5, 6.6], "optB88-vdW": [0.18, 1.06, 2.4, 4.2, 5.4], "RPBE": [0.2, 1.36, -0.8, 1.5, 3.2], "bonds_at_the_saddle": "C–H 1.18 Å", "log10_prefactor": 13.5}, {"step": "Rh(cyclo[CH2CH2CHCHCH2CHCHCH])* → Rh* + cyclo[CH2CH2CHCHCH2CHCHCH]*", "note": "Its top is the highest of several saddles.", "rev-vdW-DF2": [0.19, 1.14, 1.4, 3.3, 4.5], "r²SCAN+rVV10": [-0.02, 1.01, 2.8, 4.4, 5.5], "optB88-vdW": [0.3, 1.21, 0.6, 2.6, 4.0], "RPBE": [1.02, 1.96, -7.3, -4.0, -1.6], "bonds_at_the_saddle": "Rh–C 2.02 Å", "log10_prefactor": 13.3}, {"step": "cyclo[CH2CH2CHCHCH2CHCHCH]* → cyclo[CH2CHCHCHCH2CHCHCH]* + H*", "rev-vdW-DF2": [-0.43, 0.4, 9.9, 10.5, 10.9], "r²SCAN+rVV10": [-0.5, 0.38, 10.1, 10.6, 11.0], "optB88-vdW": [-0.34, 0.5, 8.9, 9.6, 10.2], "RPBE": [-0.25, 0.55, 8.4, 9.2, 9.8], "bonds_at_the_saddle": "C–H 1.48 Å", "log10_prefactor": 14.0}, {"step": "cyclo[CH2CHCHCHCH2CHCHCH]* → cyclo[CCHCH2CHCHCHCH2CH]* + H*", "rev-vdW-DF2": [0.06, 0.55, 8.6, 9.4, 10.0], "r²SCAN+rVV10": [0.03, 0.55, 8.5, 9.3, 9.9], "optB88-vdW": [0.13, 0.62, 7.8, 8.7, 9.4], "RPBE": [0.11, 0.61, 7.9, 8.8, 9.5], "bonds_at_the_saddle": "C–H 1.62 Å", "log10_prefactor": 14.2}, {"step": "cyclo[CCHCH2CHCHCHCH2CH]* → cyclo[CCCH2CHCHCHCH2CH]* + H*", "rev-vdW-DF2": [-0.12, 0.45, 9.4, 10.1, 10.5], "r²SCAN+rVV10": [-0.14, 0.46, 9.3, 10.0, 10.4], "optB88-vdW": [-0.06, 0.51, 8.8, 9.5, 10.1], "RPBE": [-0.08, 0.5, 8.9, 9.6, 10.1], "bonds_at_the_saddle": "C–H 1.57 Å", "log10_prefactor": 14.0}, {"step": "cyclo[CCCH2CHCHCHCH2CH]* → cyclo[CCCH2CHCHCCH2CH]* + H*", "rev-vdW-DF2": [-0.08, 0.58, 8.2, 9.0, 9.6], "r²SCAN+rVV10": [-0.11, 0.59, 8.0, 8.9, 9.5], "optB88-vdW": [0.08, 0.73, 6.6, 7.7, 8.5], "RPBE": [0.13, 0.79, 6.0, 7.2, 8.1], "bonds_at_the_saddle": "C–H 1.52 Å", "log10_prefactor": 14.1}, {"step": "cyclo[CCCH2CHCHCCH2CH]* → cyclo[CCCH2CHCHCCHCH]* + H*", "rev-vdW-DF2": [-0.29, 0.53, 9.0, 9.7, 10.3], "r²SCAN+rVV10": [-0.36, 0.49, 9.4, 10.1, 10.6], "optB88-vdW": [-0.18, 0.66, 7.6, 8.6, 9.3], "RPBE": [-0.19, 0.64, 7.9, 8.8, 9.5], "bonds_at_the_saddle": "C–H 1.49 Å", "log10_prefactor": 14.4}, {"step": "cyclo[CCCH2CHCHCCHCH]* → cyclo[CCCHCHCCHCHCH]* + H*", "rev-vdW-DF2": [-0.32, 0.69, 7.0, 8.1, 8.8], "r²SCAN+rVV10": [-0.42, 0.64, 7.4, 8.4, 9.2], "optB88-vdW": [-0.28, 0.76, 6.1, 7.4, 8.3], "RPBE": [-0.28, 0.75, 6.2, 7.5, 8.3], "bonds_at_the_saddle": "C–H 1.48 Å", "log10_prefactor": 14.1}, {"step": "cyclo[CCCHCHCCHCHCH]* → CCHCHCHCCHCHC*", "rev-vdW-DF2": [-0.56, 0.98, 3.1, 4.8, 6.1], "r²SCAN+rVV10": [-0.74, 0.96, 3.2, 4.9, 6.2], "optB88-vdW": [-0.52, 1.02, 2.5, 4.4, 5.7], "RPBE": [-0.53, 1.0, 2.8, 4.6, 5.9], "bonds_at_the_saddle": "C–C 1.95 Å", "log10_prefactor": 13.4}, {"step": "CCHCHCHCCHCHC* → CHCHCHC* + CCHCHC*", "rev-vdW-DF2": [0.26, 1.37, -0.4, 2.1, 3.9], "r²SCAN+rVV10": [0.2, 1.45, -1.3, 1.3, 3.2], "optB88-vdW": [0.35, 1.34, -0.1, 2.3, 4.1], "RPBE": [0.24, 1.23, 1.1, 3.3, 4.9], "bonds_at_the_saddle": "C–C 1.98 Å", "log10_prefactor": 14.1}, {"step": "cyclo[CCHCHCHCH]* → CHCHCHCHC*", "rev-vdW-DF2": [-0.57, 0.85, 4.3, 5.8, 6.9], "r²SCAN+rVV10": [-0.67, 0.87, 4.1, 5.6, 6.7], "optB88-vdW": [-0.51, 0.9, 3.8, 5.4, 6.5], "RPBE": [-0.5, 0.89, 3.9, 5.4, 6.6], "bonds_at_the_saddle": "C–C 1.98 Å", "log10_prefactor": 13.3}, {"step": "CHCHCHCHC* → CCHCHCHC* + H*", "rev-vdW-DF2": [-0.23, 0.39, 10.6, 11.1, 11.6], "r²SCAN+rVV10": [-0.3, 0.35, 11.0, 11.5, 11.9], "optB88-vdW": [-0.21, 0.42, 10.2, 10.8, 11.3], "RPBE": [-0.27, 0.37, 10.8, 11.3, 11.7], "bonds_at_the_saddle": "C–H 1.50 Å", "log10_prefactor": 14.5}, {"step": "CHCHCHC* → CCHCHC* + H*", "rev-vdW-DF2": [-0.25, 0.33, 10.8, 11.2, 11.5], "r²SCAN+rVV10": [-0.31, 0.3, 11.0, 11.4, 11.7], "optB88-vdW": [-0.21, 0.38, 10.2, 10.7, 11.1], "RPBE": [-0.23, 0.36, 10.4, 10.9, 11.3], "bonds_at_the_saddle": "C–H 1.57 Å", "log10_prefactor": 14.1}, {"step": "2 H* → H2*, with no saddle by assumption", "times": "5", "note": "Many starts of H2* fell apart as they relaxed on the learned potential PET-MAD, so the simulation lets it split and rejoin with no saddle, beside any path that has one. DFT didn't test that.", "reaction_energy_eV": {"rev-vdW-DF2": 0.57, "r²SCAN+rVV10": 0.62, "optB88-vdW": 0.53, "RPBE": 0.53}}, {"step": "H2* → H2(g)", "times": "5", "rev-vdW-DF2": [9.4, 10.2, 10.7], "r²SCAN+rVV10": [0.65, 0.65, 7.4, 8.6, 9.3], "optB88-vdW": [0.39, 0.39, 10.3, 10.9, 11.3], "RPBE": [0.22, 0.22, 12.0, 12.3, 12.6], "log10_prefactor": 14.3}, {"step": "Rh* → Rh(s)", "reaction_energy_eV": {"rev-vdW-DF2": -1.55, "r²SCAN+rVV10": -1.62, "optB88-vdW": -1.47, "RPBE": -1.36}}]}, {"dose": "O2", "sum": "CCHCHCHC* + 2 CCHCHC* + 13 O2(g) → 13 CO2(g) + 7/2 H2(g)", "steps": [{"step": "O2(g) → O2*", "times": "13", "rev-vdW-DF2": [-1.7, 0.0, 5.2, 5.1, 5.1], "r²SCAN+rVV10": [-1.71, 0.0, 5.2, 5.1, 5.1], "optB88-vdW": [-1.73, 0.0, 5.2, 5.1, 5.1], "RPBE": [-0.92, 0.0, 5.2, 5.1, 5.1]}, {"step": "O2* → 2 O*", "times": "13", "rev-vdW-DF2": [-2.72, 0.09, 12.3, 12.4, 12.5], "r²SCAN+rVV10": [-2.93, 0.15, 11.6, 11.9, 12.0], "optB88-vdW": [-2.72, 0.08, 12.4, 12.5, 12.6], "RPBE": [-2.58, 0.11, 12.0, 12.2, 12.3], "bonds_at_the_saddle": "O–O 1.65 Å", "log10_prefactor": 13.2}, {"step": "CCHCHCHC* + O* → CCHCHCHCO*", "rev-vdW-DF2": [0.28, 1.66, -4.6, -1.5, 0.6], "r²SCAN+rVV10": [0.32, 1.81, -6.2, -2.8, -0.5], "optB88-vdW": [0.32, 1.68, -4.8, -1.7, 0.5], "RPBE": [0.29, 1.7, -5.0, -1.9, 0.4], "bonds_at_the_saddle": "C–O 1.89 Å", "log10_prefactor": 13.1}, {"step": "CCHCHCHCO* → CHCHCHC* + CO*", "rev-vdW-DF2": [-0.66, 0.7, 6.7, 8.0, 8.8], "r²SCAN+rVV10": [-0.68, 0.77, 6.0, 7.3, 8.3], "optB88-vdW": [-0.6, 0.71, 6.6, 7.9, 8.8], "RPBE": [-0.77, 0.53, 8.6, 9.5, 10.1], "bonds_at_the_saddle": "C–C 1.82 Å", "log10_prefactor": 14.1}, {"step": "CHCHCHC* → CCHCHC* + H*", "values": "as above"}, {"step": "CCHCHC* + O* → CCHCHCO*", "times": "3", "rev-vdW-DF2": [0.0, 1.73, -4.7, -1.5, 0.8], "r²SCAN+rVV10": [0.07, 1.94, -6.9, -3.3, -0.8], "optB88-vdW": [-0.02, 1.65, -3.8, -0.8, 1.4], "RPBE": [-0.1, 1.61, -3.4, -0.4, 1.7], "bonds_at_the_saddle": "C–O 1.89 Å", "log10_prefactor": 13.8}, {"step": "CCHCHCO* → CHCHC* + CO*", "times": "3", "rev-vdW-DF2": [-0.43, 0.87, 4.9, 6.5, 7.6], "r²SCAN+rVV10": [0.92, 4.3, 6.0, 7.2], "optB88-vdW": [-0.42, 0.87, 4.9, 6.5, 7.6], "RPBE": [-0.56, 0.68, 6.9, 8.1, 9.0], "bonds_at_the_saddle": "C–C 1.80 Å", "log10_prefactor": 14.1}, {"step": "CHCHC* → CCHC* + H*", "times": "3", "rev-vdW-DF2": [0.23, 0.75, 6.4, 7.6, 8.4], "r²SCAN+rVV10": [0.19, 0.75, 6.4, 7.6, 8.4], "optB88-vdW": [0.32, 0.84, 5.5, 6.8, 7.8], "RPBE": [0.29, 0.81, 5.8, 7.1, 8.0], "bonds_at_the_saddle": "C–H 1.63 Å", "log10_prefactor": 14.2}, {"step": "CCHC* → CHC* + C*", "times": "3", "rev-vdW-DF2": [-0.02, 1.13, 2.1, 4.2, 5.6], "r²SCAN+rVV10": [-0.18, 1.13, 2.2, 4.2, 5.6], "optB88-vdW": [0.04, 1.13, 2.2, 4.2, 5.6], "RPBE": [0.07, 1.18, 1.6, 3.7, 5.2], "bonds_at_the_saddle": "C–C 2.15 Å", "log10_prefactor": 14.1}, {"step": "CHC* → CH* + C*", "times": "3", "rev-vdW-DF2": [-0.45, 0.87, 3.6, 5.2, 6.3], "r²SCAN+rVV10": [-0.57, 0.85, 3.9, 5.4, 6.5], "optB88-vdW": [-0.45, 0.86, 3.7, 5.2, 6.3], "RPBE": [-0.42, 0.87, 3.6, 5.1, 6.3], "bonds_at_the_saddle": "C–C 2.29 Å", "log10_prefactor": 12.8}, {"step": "CH* + O* → HCO*", "times": "3", "rev-vdW-DF2": [0.4, 1.68, -4.6, -1.5, 0.7], "r²SCAN+rVV10": [0.52, 1.84, -6.3, -2.9, -0.4], "optB88-vdW": [0.36, 1.69, -4.6, -1.5, 0.7], "RPBE": [0.28, 1.66, -4.4, -1.3, 0.9], "bonds_at_the_saddle": "C–O 1.81 Å", "log10_prefactor": 13.3}, {"step": "HCO* → CO* + H*", "times": "3", "rev-vdW-DF2": [-1.08, 0.34, 10.3, 10.8, 11.2], "r²SCAN+rVV10": [-1.15, 0.31, 10.7, 11.2, 11.5], "optB88-vdW": [-1.01, 0.39, 9.8, 10.4, 10.9], "RPBE": [-1.15, 0.35, 10.2, 10.8, 11.2], "bonds_at_the_saddle": "C–H 1.19 Å", "log10_prefactor": 13.9}, {"step": "C* + O* → CO*", "times": "6", "rev-vdW-DF2": [-0.96, 1.84, -6.1, -2.7, -0.3], "r²SCAN+rVV10": [-0.79, 2.03, -8.2, -4.4, -1.8], "optB88-vdW": [-1.0, 1.84, -6.1, -2.7, -0.3], "RPBE": [-1.24, 1.8, -5.7, -2.4, 0.0], "bonds_at_the_saddle": "C–O 1.86 Å", "log10_prefactor": 13.5}, {"step": "CO* + O* → CO2*", "times": "13", "rev-vdW-DF2": [0.95, 1.43, -2.1, 0.6, 2.5], "r²SCAN+rVV10": [1.12, 1.54, -3.2, -0.3, 1.7], "optB88-vdW": [0.86, 1.39, -1.6, 1.0, 2.9], "RPBE": [0.38, 1.36, -1.2, 1.3, 3.1], "bonds_at_the_saddle": "O–C 1.78 Å", "log10_prefactor": 13.2}, {"step": "CO2* → CO2(g)", "times": "13", "rev-vdW-DF2": [0.17, 0.17, 12.3, 12.4, 12.5], "r²SCAN+rVV10": [0.27, 0.27, 11.3, 11.6, 11.8], "optB88-vdW": [0.23, 0.23, 11.7, 11.9, 12.1], "RPBE": [-0.11, 0.0, 13.0, 13.1, 13.1], "log10_prefactor": 14.0}, {"step": "2 H* → H2*, with no saddle by assumption", "times": "7/2", "values": "as above"}, {"step": "H2* → H2(g)", "times": "7/2", "values": "as above"}]}]}, "competing_reactions": {"fastest_steps_of_each_reactant_and_ligand": {"Rh(cod)(Cp)*": [{"step": "Rh(cod)(Cp)* → Rh(cyclo[CCHCHCHCH])(cod)* + H*", "values": "as above"}, {"step": "Rh(cod)(Cp)* → Rh(cod)* + (Cp)*", "note": "Its top isn't a converged saddle, but is held where a learned potential's was.", "rev-vdW-DF2": [-2.05, 7.8, 8.6, 9.2], "r²SCAN+rVV10": [-2.19, 0.5, 7.6, 8.4, 9.0], "optB88-vdW": [-2.1, 0.4, 8.7, 9.3, 9.8], "RPBE": [-1.43, 0.6, 6.5, 7.5, 8.2], "log10_prefactor": 12.8}, {"step": "Rh(cod)(Cp)* → Rh(cyclo[CH2CH2CHCHCH2CHCHCH])(Cp)* + H*", "rev-vdW-DF2": [-1.56, 0.83, 5.7, 7.0, 8.0], "r²SCAN+rVV10": [-1.82, 0.88, 5.2, 6.6, 7.6], "optB88-vdW": [-1.47, 0.77, 6.3, 7.5, 8.4], "RPBE": [-0.27, 0.9, 5.0, 6.4, 7.5], "bonds_at_the_saddle": "C–H 1.56 Å", "log10_prefactor": 14.3}, {"step": "Rh(cod)(Cp)* → Rh(cod)Cp(g)", "rev-vdW-DF2": [1.54, 1.54, 1.6, 4.4, 6.3], "r²SCAN+rVV10": [1.93, 1.93, -2.5, 1.0, 3.5], "optB88-vdW": [1.51, 1.51, 2.0, 4.8, 6.6], "RPBE": [-0.18, 0.0, 13.0, 13.1, 13.1], "log10_prefactor": 18.0}], "O2*": [{"step": "O2* → 2 O*", "values": "as above"}, {"step": "O2* → O2(g)", "rev-vdW-DF2": [1.7, 1.7, -1.0, 2.1, 4.2], "r²SCAN+rVV10": [1.71, 1.71, -1.1, 2.0, 4.1], "optB88-vdW": [1.73, 1.73, -1.3, 1.8, 3.9], "RPBE": [0.92, 0.92, 7.3, 8.9, 10.0], "log10_prefactor": 17.0}], "CH3OH*": [{"step": "CH3OH* → CH3OH(g)", "rev-vdW-DF2": [0.66, 0.66, 9.6, 10.7, 11.4], "r²SCAN+rVV10": [0.82, 0.82, 7.9, 9.2, 10.1], "optB88-vdW": [0.7, 0.7, 9.2, 10.3, 11.1], "RPBE": [0.03, 0.03, 13.0, 13.1, 13.1], "log10_prefactor": 16.5}, {"step": "CH3OH* → CH2OH* + H*", "rev-vdW-DF2": [-0.13, 0.68, 6.4, 7.4, 8.1], "r²SCAN+rVV10": [-0.22, 0.65, 6.8, 7.7, 8.4], "optB88-vdW": [-0.04, 0.79, 5.2, 6.4, 7.3], "RPBE": [0.12, 0.89, 4.1, 5.5, 6.5], "bonds_at_the_saddle": "C–H 1.47 Å", "log10_prefactor": 13.4}, {"step": "CH3OH* → CH3O* + H*", "rev-vdW-DF2": [-0.2, 0.81, 6.1, 7.2, 8.0], "r²SCAN+rVV10": [-0.3, 0.86, 5.6, 6.8, 7.7], "optB88-vdW": [-0.15, 0.85, 5.7, 6.9, 7.8], "RPBE": [0.04, 0.93, 4.8, 6.1, 7.1], "bonds_at_the_saddle": "O–H 1.56 Å", "log10_prefactor": 14.3}], "cod*": [{"step": "cod* → cyclo[CH2CH2CHCHCH2CHCHCH]* + H*", "rev-vdW-DF2": [-0.63, 0.23, 11.5, 11.7, 11.9], "r²SCAN+rVV10": [-0.7, 0.22, 11.5, 11.7, 11.9], "optB88-vdW": [-0.54, 0.31, 10.6, 11.0, 11.3], "RPBE": [-0.46, 0.35, 10.1, 10.6, 11.0], "bonds_at_the_saddle": "C–H 1.33 Å", "log10_prefactor": 13.7}, {"step": "cod* + O* → cyclo[CH2CH2CHCHCH2CHCHCH]* + OH*", "rev-vdW-DF2": [-0.34, 1.02, 3.6, 5.3, 6.5], "r²SCAN+rVV10": [-0.41, 1.09, 2.9, 4.7, 6.0], "optB88-vdW": [-0.29, 1.12, 2.6, 4.4, 5.8], "RPBE": [-0.16, 1.18, 1.9, 3.9, 5.3], "bonds_at_the_saddle": "C–H 1.42 Å, H–O 1.44 Å", "log10_prefactor": 14.3}, {"step": "cod* → cod(g)", "rev-vdW-DF2": [2.06, 2.06, -3.5, 0.4, 3.1], "r²SCAN+rVV10": [2.57, 2.57, -9.0, -4.1, -0.8], "optB88-vdW": [1.95, 1.95, -2.3, 1.3, 3.9], "RPBE": [-0.06, 0.0, 13.0, 13.1, 13.1], "log10_prefactor": 18.5}], "(Cp)*": [{"step": "(Cp)* → cyclo[CCHCHCHCH]* + H*", "rev-vdW-DF2": [0.69, 1.13, 2.8, 4.7, 6.0], "r²SCAN+rVV10": [0.66, 1.16, 2.6, 4.5, 5.9], "optB88-vdW": [0.74, 1.19, 2.3, 4.2, 5.6], "RPBE": [0.74, 1.19, 2.3, 4.2, 5.6], "bonds_at_the_saddle": "C–H 1.71 Å", "log10_prefactor": 14.7}, {"step": "(Cp)* → CHCHCHCHCH*", "rev-vdW-DF2": [0.36, 1.14, 1.6, 3.6, 5.0], "r²SCAN+rVV10": [0.31, 1.17, 1.3, 3.3, 4.8], "optB88-vdW": [0.44, 1.2, 0.9, 3.0, 4.5], "RPBE": [1.23, 0.6, 2.8, 4.3], "bonds_at_the_saddle": "C–C 1.99 Å", "log10_prefactor": 13.6}, {"step": "(Cp)* + O* → cyclo[CCHCHCHCH]* + OH*", "rev-vdW-DF2": [0.98, 1.73, -3.6, -0.7, 1.5], "r²SCAN+rVV10": [0.95, 1.82, -4.6, -1.4, 0.8], "optB88-vdW": [1.0, 1.76, -4.0, -0.9, 1.2], "RPBE": [1.04, 1.77, -4.0, -1.0, 1.2], "bonds_at_the_saddle": "C–H 1.57 Å, H–O 1.13 Å", "log10_prefactor": 14.6}]}, "the_precursor_alone": {"about": "One dose and purge of the precursor on the clean face at 400 °C, in rev-vdW-DF2's simulation.", "gases_given_off_less_taken_up_per_nm2": {"H2(g)": 7.0, "Rh(cod)Cp(g)": -1.3}, "left_on_each_nm2": {"CCHCHC*": 4.2, "C*": 0.19}, "one_of_its_routes": "Rh(cod)Cp(g) → Rh(s) + 13/4 CCHCHC* + 21/4 H2(g)", "steps": [{"step": "Rh(cod)Cp(g) → Rh(cod)(Cp)*", "values": "as above"}, {"step": "Rh(cod)(Cp)* → Rh(cyclo[CCHCHCHCH])(cod)* + H*", "values": "as above"}, {"step": "Rh(cyclo[CCHCHCHCH])(cod)* → Rh(cod)* + cyclo[CCHCHCHCH]*", "values": "as above"}, {"step": "Rh(cod)* → Rh(cyclo[CH2CH2CHCHCH2CHCHCH])* + H*", "values": "as above"}, {"step": "Rh(cyclo[CH2CH2CHCHCH2CHCHCH])* → Rh* + cyclo[CH2CH2CHCHCH2CHCHCH]*", "values": "as above"}, {"step": "cyclo[CH2CH2CHCHCH2CHCHCH]* → cyclo[CH2CHCHCHCH2CHCHCH]* + H*", "values": "as above"}, {"step": "cyclo[CH2CHCHCHCH2CHCHCH]* → cyclo[CCHCH2CHCHCHCH2CH]* + H*", "values": "as above"}, {"step": "cyclo[CCHCH2CHCHCHCH2CH]* → cyclo[CCCH2CHCHCHCH2CH]* + H*", "values": "as above"}, {"step": "cyclo[CCCH2CHCHCHCH2CH]* → cyclo[CCCH2CHCHCCH2CH]* + H*", "values": "as above"}, {"step": "cyclo[CCCH2CHCHCCH2CH]* → cyclo[CCCH2CHCHCCHCH]* + H*", "values": "as above"}, {"step": "cyclo[CCCH2CHCHCCHCH]* → cyclo[CCCHCHCCHCHCH]* + H*", "values": "as above"}, {"step": "cyclo[CCCHCHCCHCHCH]* → CCHCHCHCCHCHC*", "values": "as above"}, {"step": "cyclo[CCHCHCHCH]* → CHCHCHCHC*", "values": "as above"}, {"step": "CHCHCHCHC* → CCHCHCHC* + H*", "values": "as above"}, {"step": "CCHCHCHC* → CHCHCHC* + C*", "times": "3/4", "rev-vdW-DF2": [0.58, 1.68, -4.7, -1.6, 0.5], "r²SCAN+rVV10": [0.44, 1.68, -4.7, -1.7, 0.5], "optB88-vdW": [0.71, 1.69, -4.8, -1.8, 0.4], "RPBE": [0.76, 1.72, -5.2, -2.0, 0.2], "bonds_at_the_saddle": "C–C 2.31 Å", "log10_prefactor": 13.1}, {"step": "Rh* → Rh(s)", "values": "as above"}, {"step": "CCHCHCHCCHCHC* → CHCHCHC* + CCHCHC*", "times": "5/4", "values": "as above"}, {"step": "CHCHCHC* → CCHCHC* + H*", "times": "2", "values": "as above"}, {"step": "C* + H* → CH*", "times": "1/2", "rev-vdW-DF2": [-0.28, 0.74, 5.5, 6.9, 7.8], "r²SCAN+rVV10": [-0.17, 0.82, 4.7, 6.2, 7.3], "optB88-vdW": [-0.35, 0.74, 5.5, 6.9, 7.9], "RPBE": [-0.37, 0.73, 5.6, 7.0, 8.0], "bonds_at_the_saddle": "C–H 1.61 Å", "log10_prefactor": 13.4}, {"step": "CH* + C* → CHC*", "times": "1/4", "rev-vdW-DF2": [0.45, 1.33, -1.1, 1.3, 3.1], "r²SCAN+rVV10": [0.57, 1.42, -2.1, 0.5, 2.4], "optB88-vdW": [0.45, 1.31, -1.0, 1.5, 3.2], "RPBE": [0.42, 1.3, -0.8, 1.6, 3.3], "bonds_at_the_saddle": "C–C 2.29 Å", "log10_prefactor": 13.0}, {"step": "CHC* + CH* → CHCHC*", "times": "1/4", "rev-vdW-DF2": [0.07, 1.21, 0.1, 2.3, 3.9], "r²SCAN+rVV10": [0.16, 1.35, -1.4, 1.2, 2.9], "optB88-vdW": [0.0, 1.17, 0.5, 2.7, 4.2], "RPBE": [0.01, 1.19, 0.3, 2.5, 4.1], "bonds_at_the_saddle": "C–C 2.00 Å", "log10_prefactor": 13.0}, {"step": "CCHCHCHC* + CHCHC* → CCHCHCHCCHCHC*", "times": "1/4", "rev-vdW-DF2": [-0.22, 1.1, 1.2, 3.2, 4.7], "r²SCAN+rVV10": [-0.16, 1.21, -0.1, 2.2, 3.8], "optB88-vdW": [-0.2, 1.08, 1.4, 3.4, 4.8], "RPBE": [-0.06, 1.16, 0.5, 2.7, 4.2], "bonds_at_the_saddle": "C–C 2.01 Å", "log10_prefactor": 12.9}, {"step": "2 H* → H2*, with no saddle by assumption", "times": "21/4", "values": "as above"}, {"step": "H2* → H2(g)", "times": "21/4", "values": "as above"}]}, "by_thermodynamics": {"about": "Each reactant's most favourable overall reaction by itself or with the film, whatever its rate, among the calculated solids and this network's gases, by rev-vdW-DF2's free energy at 300 °C.", "Rh(cod)Cp": {"reaction": "Rh(cod)Cp(g) → Rh(s) + 35/4 C(s) + 17/4 CH4(g)", "electronic energy, and free energy at 200, 300 and 400 °C with each gas at 1 bar, in eV": {"rev-vdW-DF2": [-5.31, -7.59, -8.02, -8.43], "r²SCAN+rVV10": [-5.47, -7.75, -8.17, -8.58], "optB88-vdW": [-5.5, -7.78, -8.2, -8.61], "RPBE": [-4.63, -6.91, -7.34, -7.74]}, "agreement": "The functionals agree on the sign at 300 °C, where they differ by up to 0.86 eV, or 11% of its mean size."}, "O2": {"reaction": "Rh(s) + O2(g) → RhO2(s)", "electronic energy, and free energy at 200, 300 and 400 °C with each gas at 1 bar, in eV": {"rev-vdW-DF2": [-2.83, -1.84, -1.65, -1.45], "r²SCAN+rVV10": [-3.03, -2.04, -1.85, -1.66], "optB88-vdW": [-3.05, -2.07, -1.87, -1.68], "RPBE": [-1.83, -0.85, -0.65, -0.46]}, "agreement": "The functionals agree on the sign at 300 °C, where they differ by up to 1.22 eV, or 81% of its mean size."}, "CH3OH": {"reaction": "CH3OH(g) → 1/4 CO2(g) + 3/4 CH4(g) + 1/2 H2O(g)", "electronic energy, and free energy at 200, 300 and 400 °C with each gas at 1 bar, in eV": {"rev-vdW-DF2": [-0.68, -0.99, -1.04, -1.09], "r²SCAN+rVV10": [-0.7, -1.01, -1.06, -1.11], "optB88-vdW": [-0.68, -0.99, -1.04, -1.1], "RPBE": [-0.78, -1.09, -1.15, -1.2]}, "agreement": "The functionals agree on the sign at 300 °C, where they differ by up to 0.11 eV, or 10% of its mean size."}}, "decomposition_in_the_gas": {"method": "Single points in Gaussian bases in our DFT code, on PBE0-D3(BJ) structures, for the single steps that a search with the learned potential OrbMol-v2 found likeliest. Saddles have transition-state theory's rates, and bonds that break without one a ceiling, from rejoining at every collision. The rates are for 10 Pa of the vapour in 100 Pa of N2, and are forward ones alone, so less is lost where the products rejoin. Surfaces, chains and routes of several steps aren't counted, and can be far faster. Against 5 measured rates of silanes' and aluminium alkyls' eliminations at high pressure, the rates were off by a mean factor of 18.1 in ωB97M-V, 19.8 in PBE0-D3(BJ) and 86.0 in r²SCAN-D4. As free-energy barriers, in ωB97M-V, 8 differences between them of over 0.2 eV (0.68 on average) were 29% off, and 100% had the right sign. So ωB97M-V missed our pass mark (tenfold, with differences under 50% off and 85% right in sign). No transition metal's rate was checked, nor the slowing at low pressure. These rates aren't in the simulation.", "Rh(cod)Cp": {"fastest_at_400_°C": "Rh(cod)Cp → RhCp + cod", "doubts": ["A cyclic diene can pass its hydrogens to the metal and on to another ligand, or lose them as H2, in several steps, which the total lacks.", "Some of these results are doubtful; see the notes after them."], "log10 of a ceiling on the calculated channels' forward rate per second at 200, 300 and 400 °C": {"ωB97M-V": [-16.3, -9.9, -5.5], "PBE0-D3(BJ)": [-18.6, -11.9, -7.1], "r²SCAN-D4": [-21.1, -14.0, -8.9], "ωB97M(2)": [-23.5, -15.9, -10.6], "CCSD(T)": [-22.4, -15.0, -9.7]}, "notes_on_the_results": {"doubts": ["The fastest channel, Rh(cod)Cp → RhCp + cod, needs a change of spin, so its real rate may be lower by many powers of ten.", "ωB97M-V's energy of Rh(cod)Cp → RhCp + cod is 55 kJ/mol below CCSD(T)'s 396 (both electronic), so the main value is unsure."]}}, "O2": {"fastest_at_400_°C": "O2 → 2 O", "log10 of a ceiling on the calculated channels' forward rate per second at 200, 300 and 400 °C": {"ωB97M-V": [-48.3, -38.7, -32.0], "PBE0-D3(BJ)": [-49.1, -39.4, -32.5], "r²SCAN-D4": [-51.4, -41.2, -34.1], "ωB97M(2)": [-47.9, -38.4, -31.7], "CCSD(T)": [-45.8, -36.6, -30.2]}}, "CH3OH": {"fastest_at_400_°C": "CH3OH → CH3 + OH", "log10 of a ceiling on the calculated channels' forward rate per second at 200, 300 and 400 °C": {"ωB97M-V": [-27.2, -20.1, -15.0], "PBE0-D3(BJ)": [-26.3, -19.3, -14.4], "r²SCAN-D4": [-24.5, -17.9, -13.2], "ωB97M(2)": [-27.5, -20.3, -15.2], "CCSD(T)": [-26.8, -19.7, -14.8]}}}}, "simulated_growth": {"about": "Simulated every 25 °C. Growth is the metal's atoms a nm² in the last cycle, and counts from 0.15. It's unlimited, as in chemical vapour deposition, if it's over 30 or if a dose of the precursor by itself still deposits over a quarter as much after 200 to 1,900 s of it, on the shared steps, which lack any traps or routes that this cycle's add. That deposit may then still be changing, by tenfold or more. What one reactant deposits otherwise is named at about that share, and etching is a net loss of the metal. Such rates assume an endless supply of gas. Self-limited growth needn't be saturated, since the cycle may clear the residues that stop a reactant by itself. A window is where growth is self-limited, the metal's share of the deposit is within 9 at.% of the film's, the precursor doesn't go on depositing with its residues, and no foreign solid is named. One is named only if it's favoured at the end of every dose (in unlimited growth, of the precursor's), among the elements and the incomplete set of compounds, nearly all binary, that were calculated. The face also has to hold over one atom a nm² of each of its foreign elements, even if only in whole ligands, so a solid may be favoured within a window too. Of several, the one that gains most for each of its atoms is named, though another may be more stable. Wherever growth passed those tests as self-limited, up to five cycles were also run with the precursor's dose 100 times as long, and likewise with that of any co-reactant with Al or Zn. The precursor's part of a deposit is its metal, and that co-reactant's is all the rest. Unless that part was then under 4.5 atoms a nm², or under 7.5 times the usual growth, whole runs followed with the dose 10 and 100 times as long, and one that swings gives its mean. A rise from one length to the next is steep if each usual dose's length adds over 0.15 atoms a nm², and over a quarter of the usual growth. Growth doesn't count as self-limited where that part passes 45 atoms a nm² (80 for the precursor on a metal, with a co-reactant of Si or B, or with one of Al or Zn where the precursor alone deposits under 0.15) with or after a steep rise, even if it then levels off. Where the hundredfold dose gave under 45, but over 13.5 and over 22.5 times the usual growth, a dose 1,000 times as long was run too, which counts only if its own rise is steep. All those runs start from the clean face, which a longer dose can poison sooner, so a rise can be missed. The amounts are given up to 400 °C, and not for the further runs. All four functionals put every checked deposition from a halide, a carbonyl or RuO4 too far uphill, by about half of its enthalpy's mean size, so a lack of growth, or etching, may be false even where they agree.", "doubt": "The precursor's carbon has no sink in the model's main runs, so any that stays shuts the face, and limits the growth by assumption. A lack of deposition by the precursor alone, or a window's upper end, is therefore no sign that it's stable. In the other limit, if its carbon can also become graphite with no barrier, which may be too easy, the precursor alone first goes on depositing at 375 °C in rev-vdW-DF2. Only bare C atoms and chains become graphite, so any other fragments can jam the face, and delay that by over 100 K. RhO2 leaves as fast as its vapour pressure in the model allows at 350 to 400 °C in RPBE. That rate is an upper bound, and the pressure can be several powers of ten off, so any etching, onset or end of growth there is unsure. Up to 400 °C the film is etched as RhO2 in only some functionals (375 to 400 °C in RPBE), so that may be their error. At 375 °C that gas's vapour pressure is about 1e-17 Pa in rev-vdW-DF2, 1e-23 Pa in r²SCAN+rVV10, 1e-18 Pa in optB88-vdW and 1e-5 Pa in RPBE. Whether rev-vdW-DF2 has a window rests on which adsorbates are assumed to crowd each other.", "rev-vdW-DF2": {"outcomes": {"50 to 150 °C": "no growth of Rh, with solid C favoured", "175 to 650 °C": "self-limited growth"}, "°C": [100, 150, 200, 250, 300, 350, 400], "Rh in a cycle": [0, 0, 0.63, 1.3, 1.3, 1.4, 1.3], "Rh from the precursor alone, with no sink for its carbon": [0, 0, 0, 0, 0, 0, 0], "Rh from the precursor alone, if its residues can form solids, and its carbon graphite, with no barrier": [0, 0, 0, 0, 0, 0, 1.6], "C left in broken ligands by its first dose": [8.2, 8.2, 9.7, 18, 18, 18, 17], "at_150_°C_where_the_cycles_give_no_growth": {"left_on_each_nm2": {"O*": 14, "CCHC*": 3.3, "RhO(cod)*": 0.81, "CCHCHCHCCHCHC*": 0.18}}}, "r²SCAN+rVV10": {"outcomes": {"50 to 75 °C": "no growth of Rh, with solid Rh2O3 favoured", "100 to 150 °C": "no growth of Rh, with solid C favoured", "175 to 200 °C": "self-limited growth, with solid C favoured", "225 to 650 °C": "self-limited growth"}, "°C": [100, 150, 200, 250, 300, 350, 400], "Rh in a cycle": [0, 0, 0.54, 1.3, 1.3, 1.3, 1.3], "Rh from the precursor alone, with no sink for its carbon": [0, 0, 0, 0, 0, 0, 0], "Rh from the precursor alone, if its residues can form solids, and its carbon graphite, with no barrier": [0, 0, 0, 0, 0, 0, 0.73], "C left in broken ligands by its first dose": [8.3, 8.7, 10, 18, 18, 18, 18], "at_150_°C_where_the_cycles_give_no_growth": {"left_on_each_nm2": {"O*": 14, "CCHC*": 2.5, "RhO(cod)*": 0.88, "CCHCHCHCCHCHC*": 0.58}, "most_limiting_step": "None was confirmed. Making Rh(Cp)* → Rh* + (Cp)* ten times faster both ways raises the growth a few cycles later from 5.7e-08 to 5.3e-07, the most of 51 tried that pile up no residue, but that gain fades. Over the last 20 of 200 more cycles the mean growth is 1.4e-10 with that haste, and 4.3e-08 without. No other step was followed so long."}}, "optB88-vdW": {"outcomes": {"50 to 100 °C": "no growth of Rh, with solid C favoured", "125 °C": "no growth of Rh, with solid RhO2 favoured", "150 to 175 °C": "self-limited growth, with solid C favoured", "200 to 650 °C": "self-limited growth"}, "°C": [100, 150, 200, 250, 300, 350, 400], "Rh in a cycle": [0, 0.46, 0.99, 1.4, 1.4, 1.4, 1.3], "Rh from the precursor alone, with no sink for its carbon": [0, 0, 0.023, 0, 0, 0, 0], "Rh from the precursor alone, if its residues can form solids, and its carbon graphite, with no barrier": [0, 0, 0.023, 0, 0, 0.0087, 0.7], "C left in broken ligands by its first dose": [8.4, 8.6, 9.2, 18, 18, 18, 18], "at_125_°C_where_the_cycles_give_no_growth": {"left_on_each_nm2": {"O*": 14, "RhO(cod)*": 2.3, "CCHC*": 0.23, "CCHCHCHCCHCHC*": 0.079}}}, "RPBE": {"outcomes": {"50 to 300 °C": "no growth of Rh, with solid RhO2 favoured", "325 to 350 °C": "no growth of Rh", "375 to 650 °C": "etching"}, "°C": [100, 150, 200, 250, 300, 350, 400], "Rh in a cycle": [0, 0, 0, 0, 0, -0.074, -1.5], "Rh from the precursor alone, with no sink for its carbon": [0, 0, 0, 0, 0, 0, 0], "Rh from the precursor alone, if its residues can form solids, and its carbon graphite, with no barrier": [0, 0, 0, 0, 0, 0, 0], "C left in broken ligands by its first dose": [0, 0, 0, 0, 0, 0, 0], "at_350_°C_where_the_cycles_give_no_growth": {"left_on_each_nm2": {"O*": 8.0}}}, "rev-vdW-DF2, if every adsorbate crowds every other": {"50 to 75 °C": "no growth of Rh, with solid RhO2 favoured", "100 to 300 °C": "no growth of Rh, with solid C favoured", "325 to 400 °C": "self-limited growth, with solid C favoured", "425 to 650 °C": "self-limited growth"}}, "one_simulated_cycle": {"about": "Cycle 3 of rev-vdW-DF2's simulation at 300 °C, on each nm². Only the largest amounts are given.", "doses": [{"dose": "Rh(cod)Cp", "gases_given_off_less_taken_up": {"H2(g)": 6.4, "CO(g)": 3.4, "Rh(cod)Cp(g)": -1.3}, "left_after_its_purge": {"CCHCHC*": 2.5, "CCHCHCHC*": 1.3}}, {"dose": "O2", "gases_given_off_less_taken_up": {"O2(g)": -25, "CO2(g)": 16, "H2O(g)": 3.6, "H2(g)": 0.81}, "left_after_its_purge": {"O*": 14}}, {"dose": "CH3OH", "gases_given_off_less_taken_up": {"H2(g)": 160, "CH3OH(g)": -83, "CO(g)": 72, "CO2(g)": 8.0, "H2O(g)": 5.6, "HCHO(g)": 0.055}, "left_after_its_purge": {"CO*": 3.4}}]}, "simulated_window_up_to_400_°C": {"rev-vdW-DF2": "175 to 400 °C", "r²SCAN+rVV10": "225 to 400 °C", "optB88-vdW": "200 to 400 °C", "RPBE": "none", "agreement": "The functionals disagree on whether there is one.", "rev-vdW-DF2, if every adsorbate crowds every other": "none", "rev-vdW-DF2, if the steps whose tops weren't found have no barrier": "175 to 400 °C", "what the precursor's own deposition leaves of each window if its carbon can also become graphite with no barrier": {"rev-vdW-DF2": "175 to 350 °C", "r²SCAN+rVV10": "225 to 375 °C", "optB88-vdW": "200 to 375 °C"}, "caveat": "Within rev-vdW-DF2's window, a long dose of the precursor by itself favours solid C. It might go on decomposing on that solid, which the model can't show, so a real window may end far lower.", "solids_within_a_cycle": "At 300 °C rev-vdW-DF2 favours solid C after Rh(cod)Cp, by 0.90 eV an atom; and RhO2 after O2, by 0.40 eV an atom; and C after CH3OH, by 0.21 eV an atom. The model keeps such atoms on top, for another dose to remove, so a real film may be less pure, or that solid.", "self-limited growth, without the window's other conditions": {"rev-vdW-DF2": "175 to 400 °C", "r²SCAN+rVV10": "175 to 400 °C", "optB88-vdW": "150 to 400 °C", "RPBE": "none"}}}